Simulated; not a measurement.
{"formula": "Mg5Te4Se", "space_group": "P3m1", "property": "Pockels effect", "method": {"name": "r²SCAN perturbation theory for χ⁽²⁾, the Raman tensors and the Born charges, and r²SCAN+rVV10 finite displacements for the vibrations at Γ, in a clamped cell at 0 K and at low optical frequency", "program": "The DFT code for χ⁽²⁾, the Raman tensors and the refractive indices for the vibrations, the Born charges and the clamped permittivity for the crystal's structure, with our own scripts for combining those by Veithen, Gonze and Ghosez's formula", "known_error": "In our tests on ten bulk crystals with gaps over 1.5 eV in r²SCAN, a main entry was typically 16% from the measured one and 0.6 to 1.3 times it, but three or four times off against films of AlN and GaN, and other entries were rougher."}, "notes": ["r is in Voigt's notation, with x along a and z along c. Symmetry gives the entries that aren't listed, and all change sign in the inverted crystal.", "Each largest value is over all polarisations of the light and directions of the field. The field's sense, which isn't given, is the one that makes r positive, and its parts' signs follow that.", "A field E changes the refractive index n by −n³rE/2.", "The values leave out spin–orbit coupling.", "The remaining notes are on the crystal's structure and ground state.", "The gap in r²SCAN+rVV10 is typically 20 to 30% too narrow, by our tests.", "With spin–orbit coupling a gap in r²SCAN+rVV10 is usually too narrow, so it needn't be nearer the real one than the gap without."], "values": {"largest_r_pm_per_V": 0.6, "largest_n3r_pm_per_V": 6.38, "largest_n3r_over_the_permittivity_along_the_field_pm_per_V": 0.87, "of_the_largest_r": {"light_polarised": "at θ = 58° from z and φ = 30° from x", "field": "at θ = 47° from z and φ = 30° from x", "electrons_part_pm_per_V": 0.6, "ions_part_pm_per_V": 0.0, "clamped_permittivity_along_the_field": 7.34, "vibrations_that_give_most": [{"frequency_cm-1": 238, "part_pm_per_V": 0.19, "kinetic_energy": "85% on Mg and 13% on Te"}, {"frequency_cm-1": 250, "part_pm_per_V": -0.11, "kinetic_energy": "84% on Mg and 16% on Te"}, {"frequency_cm-1": 274, "part_pm_per_V": -0.06, "kinetic_energy": "91% on Mg"}]}, "r_pm_per_V": {"r13": -0.51, "r51": -0.42, "r33": -0.16, "r22": 0.08}, "electrons_parts_pm_per_V": {"r13": -0.7, "r51": -0.69, "r33": 1.2, "r22": 0.06}, "ions_parts_pm_per_V": {"r13": 0.2, "r51": 0.27, "r33": -1.36, "r22": 0.02}, "refractive_indices_for_light_polarised": {"across c": 2.196, "along c": 2.22}}, "structure": {"cell": {"a": 4.49, "c": 36.491}, "sites": [["Mg", "1a", 0, 0, 0], ["Mg", "1a", 0, 0, 0.1911], ["Mg", "1a", 0, 0, 0.3821], ["Mg", "1a", 0, 0, 0.5881], ["Mg", "1a", 0, 0, 0.794], ["Mg", "1b", "1/3", "2/3", 0.0878], ["Mg", "1b", "1/3", "2/3", 0.2788], ["Mg", "1b", "1/3", "2/3", 0.4851], ["Mg", "1b", "1/3", "2/3", 0.691], ["Mg", "1b", "1/3", "2/3", 0.897], ["Te", "1a", 0, 0, 0.1145], ["Te", "1a", 0, 0, 0.3056], ["Te", "1a", 0, 0, 0.5115], ["Te", "1a", 0, 0, 0.7175], ["Te", "1a", 0, 0, 0.9234], ["Te", "1b", "1/3", "2/3", 0.4085], ["Te", "1b", "1/3", "2/3", 0.6145], ["Te", "1b", "1/3", "2/3", 0.8205], ["Se", "1b", "1/3", "2/3", 0.0175], ["Se", "1b", "1/3", "2/3", 0.2086]], "relaxed_in": "r²SCAN+rVV10", "starting_structure": "a calculated one from the Alexandria database"}, "ground_state": {"method": "r²SCAN+rVV10", "program": "dft", "energy_above_hull_meV_per_atom": 19, "magnetic_order": "none"}, "notes_on_the_results": {"notes": ["The electrons' response keeps r²SCAN's own gap, which is about 2.5 eV on its k-mesh, though a mesh can miss the band edges. The cell is clamped, as above its acoustic resonances, so the part that a piezoelectric strain adds is left out.", "The product n³r is largest for about the same light and field as r.", "The ratio of n³r to the clamped permittivity along the field is largest for about the same light and field as r.", "The structure was relaxed with older ones. The vibrations and the Born charges have the older ones too."]}, "run_times": {"this_property": ["r²SCAN+rVV10 finite-difference Γ-point phonons with their ground state (20 atoms, 36 k-points): 5.7 min on 16 vCPUs (AMD EPYC).", "r²SCAN DFPT permittivity and Born charges with their ground state (20 atoms, 36 k-points, further k-points of its own for the field's response): 88 s on 16 vCPUs (AMD EPYC).", "r²SCAN DFPT Raman tensors and χ⁽²⁾ with their ground state (20 atoms, 25 k-points, further k-points of its own for the field's response): 17 min on 16 vCPUs (Intel Xeon).", "Together these used 6.4 vCPU-hours."]}}